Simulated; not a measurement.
{"formula": "Li2Zn(CO3)2", "space_group": "R-3", "property": "relaxed structure and formation energy", "method": {"name": "r²SCAN", "program": "dft", "known_error": "On oxides and halides in our tests, it missed measured formation enthalpies by 0.07 eV per atom and volumes by 1% on average. Its competing phases and elements may have used any of our builds. Put on one zero, their energies agreed within 0.13 meV per atom in nine of ten, but about one magnetic run in fifty ended in another state."}, "notes": ["A learned potential took the relaxation's first steps, and DFT finished it. No distortion of lower symmetry was looked for, except any that an order of spins or orbitals brings, so the crystal may be unstable against one.", "The hull is built from a list of measured and predicted phases of these elements, in the same method. Most of those were relaxed by a learned potential and then loosely by DFT, which in a few left the potential's cell as it was.", "The formation energy is relative to bcc Li, hcp Zn, graphite and O₂ molecules.", "Our list of phases has no other structure of this formula, so none was compared.", "The gap in r²SCAN is typically 20 to 30% too narrow, by our tests."], "structure": {"cell": {"a": 4.686, "c": 15.776}, "sites": [["Li", "6c", 0, 0, 0.2007], ["Zn", "3a", 0, 0, 0], ["C", "6c", 0, 0, 0.4131], ["O", "18f", 0.0192, 0.2838, 0.5856]], "relaxed_in": "r²SCAN", "before_relaxation": {"source": "a calculated one, made by putting other elements into a structure from the Materials Project or the Crystallography Open Database and relaxing it with the learned potential PET-OMat", "space_group": "R-3", "cell": {"a": 4.75, "c": 16.137}, "sites": [["Li", "6c", 0, 0, 0.2037], ["Zn", "3a", 0, 0, 0], ["C", "6c", 0, 0, 0.4131], ["O", "18f", 0.0182, 0.2823, 0.5857]]}}, "values": {"formation_energy_eV_per_atom": -1.8, "energy_above_hull_meV_per_atom": 19, "cohesive_energy_eV_per_atom": 5.15, "band_gap_eV": 4.38, "gap_is_direct": false, "least_direct_gap_eV": 5.21, "density_g_per_cm3": 3.31, "volume_Å3_per_atom": 9.09, "magnetic_order": "none", "dimensions_of_bonding": 3, "is_polar": false, "nearest_neighbours_Å": {"C–O": 1.29, "Li–O": 1.96, "Zn–O": 2.09}, "neighbours": {"Li": "6 O (3 at 1.96 and 3 at 2.51 Å) [LiO₆ octahedron, uneven bonds, angles 70 to 104°]", "Zn": "6 O at 2.09 Å [ZnO₆ octahedron, angles 87 to 93°]", "C": "3 O at 1.29 Å", "O": "1 C at 1.29 Å, 2 Li at 1.96 and 2.51 Å and 1 Zn at 2.09 Å"}, "shortest_distances_of_other_pairs_Å": {"Li–Li": 2.91, "Li–Zn": 3.17}, "lowest_mixture_of_other_formulas": [{"formula": "Li2CO3", "space_group": "C2/c", "share_of_atoms": 0.545, "formation_energy_eV_per_atom": -2.024, "structure_is_from": "the Materials Project"}, {"formula": "ZnCO3", "space_group": "R-3c", "share_of_atoms": 0.455, "formation_energy_eV_per_atom": -1.574, "structure_is_from": "the Materials Project"}], "energy_above_that_mixture_meV_per_atom": 19}, "notes_on_the_results": {"notes": ["Through its 6 O, Li shares a face with 1 Zn, edges with 3 Li, and corners with 3 Zn and 6 C. Through its 6 O, Zn shares faces with 2 Li, and corners with 6 Li and 6 C. Through its 3 O, C shares corners with 6 Li and 3 Zn.", "The strongest bonds, judged by their lengths, form layers, but the longer bonds between those, of which the shortest is Li–O at 2.51 Å, add up to enough for the network to count as three-dimensional.", "No moments survive from a start with parallel spins.", "The band gap is indirect, from the zone-boundary point k = (0, 0.5, 1) to Γ. The least direct gap lies at Γ. Here k is in the reciprocal axes of the conventional cell."]}, "run_times": {"relaxation_and_ground_state": ["The learned potential PET-MAD, first guess at the structure, which DFT may not use (11 atoms): 20 s on 4 vCPUs (Intel Xeon).", "r²SCAN single point, 2 runs (11 atoms): 8 s (100 k-points, spin-polarised) and 11 s (432 k-points) on 4 vCPUs (Intel Xeon).", "r²SCAN relaxation (11 atoms, 100 k-points, 6 steps): 12 s on 4 vCPUs (Intel Xeon).", "r²SCAN single point with band energies, 2 runs (11 atoms, 100 k-points): 9 s (bands at 32 k-points) and 14 s (bands at 138 k-points) on 4 vCPUs (Intel Xeon).", "Together these used 4.9 vCPU-minutes."]}}